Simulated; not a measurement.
{"formula": "Nb4C3As", "space_group": "P6_3/mmc", "property": "electric field gradients and quadrupole couplings", "method": {"name": "r²SCAN", "program": "dft", "known_error": "In our tests on 74 crystals, 83 quadrupole couplings of various elements lay typically 10% from the measured ones, and within 25% four times in five, though small ones can be far off."}, "notes": ["The gradients are for atoms at rest. Vzz is the tensor's principal value of largest size. A coupling is the size of eQVzz/h, for the isotope's tabulated quadrupole moment Q (Stone, IAEA, INDC(NDS)-0833, 2021). A site's number counts its element's sites in the structure's order."], "structure": {"cell": {"a": 3.227, "c": 22.591}, "sites": [["Nb", "4e", 0, 0, 0.1655], ["Nb", "4f", "1/3", "2/3", 0.0589], ["C", "2a", 0, 0, 0], ["C", "4f", "1/3", "2/3", 0.6137], ["As", "2c", "1/3", "2/3", 0.25]], "relaxed_in": "r²SCAN", "starting_structure": "a calculated one from the Open Quantum Materials Database"}, "values": {"sites": {"Nb1": {"Vzz_1e21_V_per_m2": 2.13, "asymmetry": 0.0, "isotope": "93Nb", "quadrupole_coupling_size_MHz": 16.5, "highest_NQR_line_MHz": 2.75}, "Nb2": {"Vzz_1e21_V_per_m2": -0.42, "asymmetry": 0.0, "isotope": "93Nb", "quadrupole_coupling_size_MHz": 3.24, "highest_NQR_line_MHz": 0.54}, "C1": {"Vzz_1e21_V_per_m2": -0.38, "asymmetry": 0.0}, "C2": {"Vzz_1e21_V_per_m2": 0.22, "asymmetry": 0.0}, "As": {"Vzz_1e21_V_per_m2": -4.59, "asymmetry": 0.0, "Vzz_axis": "along c", "isotope": "75As", "quadrupole_coupling_size_MHz": 34.5, "highest_NQR_line_MHz": 17.3}}}, "ground_state": {"method": "r²SCAN", "program": "dft", "energy_above_hull_meV_per_atom": 22, "magnetic_order": "none"}, "notes_on_the_results": {"notes": ["By Löwdin's projections, As's p orbital along the axis of Vzz holds 1.28 electrons, and the two across it 1.19 each on average. These counts move charge from anions to cations, so they compare only between sites with like neighbours, and to about 0.03 electron. In our tests an imbalance of under 0.2 electron followed the gradient poorly.", "At Nb1, Nb2, C1 and C2, a coarser mesh of k-points may change the gradient by up to a quarter, or by 0.04 × 10²¹ V/m² where it is small."]}, "run_times": {"this_property": ["r²SCAN single point with electric field gradients (16 atoms, 1,200 k-points): 9 s on 16 vCPUs (AMD EPYC).", "r²SCAN single point with electric field gradients (16 atoms, 675 k-points): 19 s on 4 vCPUs (AMD EPYC).", "r²SCAN single point (16 atoms, 675 k-points): 29 s on 4 vCPUs (AMD EPYC).", "Together these used 5.6 vCPU-minutes."]}}